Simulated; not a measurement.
{"formula": "K2FeP2O7", "space_group": "P-42_1m", "property": "Raman spectrum", "method": {"name": "harmonic modes at Γ, from force constants by displacements in r²SCAN+U, and Born charges and Raman tensors by perturbation theory in PBEsol, with Placzek's formula for a powder's areas at 532 nm and 300 K, off resonance", "program": "The DFT code, with our own scripts for the modes, their symmetries and their areas", "known_error": "In our tests on 11 magnets with a gap, ten of them with a U, half of 62 measured Raman lines were met within 1.2%, and nine in ten within 3.8%."}, "notes": ["Strongest means of largest area. Widths aren't calculated, and a narrow line may stand taller.", "At third order the DFT code takes a magnet only in a GGA without a U, whose gap is usually far too narrow, and the response may then be several times too large. So the lines' areas, the permittivity and any longitudinal frequency are unsettled, and nothing that rests on them counts as a value.", "Only a few kinds of bond are examined in naming a mode's motion, so it may also stretch others.", "Scattering by magnons is left out.", "The remaining notes are on the crystal's structure and ground state.", "In our tests on oxides, the gap in r²SCAN with a U missed measured ones by 0.5 eV on average, and was about as often too wide as too narrow.", "r²SCAN+U can choose the wrong magnetic order, or give one to a crystal that really has none."], "caution": "Some of these results are doubtful; see the notes after them.", "values": {"lines_allowed_by_symmetry": 45, "strongest_line_cm-1": null, "strongest_line_percent_of_area": null, "strongest_line_efficiency_1e-9_per_cm_per_sr": null, "total_efficiency_1e-9_per_cm_per_sr": null, "lines": [{"frequency_cm-1": 67, "symmetry": "E", "area_percent_of_strongest": null, "kinetic_energy_and_motion": "O 69%"}, {"frequency_cm-1": 75, "symmetry": "B1", "area_percent_of_strongest": null, "kinetic_energy_and_motion": "K 69%, O 15%"}, {"frequency_cm-1": 97, "symmetry": "B1", "area_percent_of_strongest": null, "kinetic_energy_and_motion": "Fe 66%, O 31%"}, {"frequency_cm-1": 105, "symmetry": "E", "area_percent_of_strongest": null, "kinetic_energy_and_motion": "K 46%, O 28%"}, {"frequency_cm-1": 114, "symmetry": "B1", "area_percent_of_strongest": null, "kinetic_energy_and_motion": "O 51%, K 27%"}, {"frequency_cm-1": 118, "symmetry": "E", "area_percent_of_strongest": null, "kinetic_energy_and_motion": "K 53%, O 31%, Fe 15%"}, {"frequency_cm-1": 121, "symmetry": "A1", "area_percent_of_strongest": null, "kinetic_energy_and_motion": "K 91%"}, {"frequency_cm-1": 123, "symmetry": "E", "area_percent_of_strongest": null, "kinetic_energy_and_motion": "K 53%, O 28%, P 17%"}, {"frequency_cm-1": 133, "symmetry": "A1", "area_percent_of_strongest": null, "kinetic_energy_and_motion": "O 52%, P 30%, K 19%; shifts P₂O₇ groups"}, {"frequency_cm-1": 136, "symmetry": "B2", "area_percent_of_strongest": null, "kinetic_energy_and_motion": "Fe 59%, K 31%"}, {"frequency_cm-1": 136, "symmetry": "E", "area_percent_of_strongest": null, "kinetic_energy_and_motion": "O 55%, K 31%"}, {"frequency_cm-1": 148, "symmetry": "E", "area_percent_of_strongest": null, "kinetic_energy_and_motion": "O 62%, Fe 27%"}, {"frequency_cm-1": 150, "symmetry": "A1", "area_percent_of_strongest": null, "kinetic_energy_and_motion": "K 73%, O 18%"}, {"frequency_cm-1": 162, "symmetry": "B2", "area_percent_of_strongest": null, "kinetic_energy_and_motion": "K 59%, Fe 16%, O 15%"}, {"frequency_cm-1": 167, "symmetry": "E", "area_percent_of_strongest": null, "kinetic_energy_and_motion": "K 75%, O 20%"}, {"frequency_cm-1": 182, "symmetry": "B2", "area_percent_of_strongest": null, "kinetic_energy_and_motion": "K 79%"}, {"frequency_cm-1": 199, "symmetry": "B2", "area_percent_of_strongest": null, "kinetic_energy_and_motion": "O 85%; bends P₂O₇ groups"}, {"frequency_cm-1": 205, "symmetry": "A1", "area_percent_of_strongest": null, "kinetic_energy_and_motion": "O 77%, K 16%; bends P₂O₇ groups"}, {"frequency_cm-1": 235, "symmetry": "B1", "area_percent_of_strongest": null, "kinetic_energy_and_motion": "O 90%"}, {"frequency_cm-1": 267, "symmetry": "E", "area_percent_of_strongest": null, "kinetic_energy_and_motion": "Fe 64%, O 26%"}, {"frequency_cm-1": 307, "symmetry": "E", "area_percent_of_strongest": null, "kinetic_energy_and_motion": "O 90%; bends P₂O₇ groups"}, {"frequency_cm-1": 312, "symmetry": "A1", "area_percent_of_strongest": null, "kinetic_energy_and_motion": "O 90%; bends P₂O₇ groups"}, {"frequency_cm-1": 327, "symmetry": "E", "area_percent_of_strongest": null, "kinetic_energy_and_motion": "O 68%, Fe 27%"}, {"frequency_cm-1": 336, "symmetry": "B2", "area_percent_of_strongest": null, "kinetic_energy_and_motion": "O 85%; bends P₂O₇ groups"}, {"frequency_cm-1": 401, "symmetry": "B1", "area_percent_of_strongest": null, "kinetic_energy_and_motion": "O 91%; bends P₂O₇ groups"}, {"frequency_cm-1": 455, "symmetry": "E", "area_percent_of_strongest": null, "kinetic_energy_and_motion": "O 92%; bends P₂O₇ groups"}, {"frequency_cm-1": 482, "symmetry": "B2", "area_percent_of_strongest": null, "kinetic_energy_and_motion": "O 98%; bends P₂O₇ groups"}, {"frequency_cm-1": 490, "symmetry": "A1", "area_percent_of_strongest": null, "kinetic_energy_and_motion": "O 100%; bends P₂O₇ groups"}, {"frequency_cm-1": 499, "symmetry": "B1", "area_percent_of_strongest": null, "kinetic_energy_and_motion": "O 64%, P 35%; bends P₂O₇ groups"}, {"frequency_cm-1": 513, "symmetry": "E", "area_percent_of_strongest": null, "kinetic_energy_and_motion": "O 55%, P 42%; bends P₂O₇ groups"}, {"frequency_cm-1": 554, "symmetry": "E", "area_percent_of_strongest": null, "kinetic_energy_and_motion": "O 71%, P 25%; bends P₂O₇ groups"}, {"frequency_cm-1": 588, "symmetry": "E", "area_percent_of_strongest": null, "kinetic_energy_and_motion": "O 79%, P 17%; bends P₂O₇ groups"}, {"frequency_cm-1": 617, "symmetry": "A1", "area_percent_of_strongest": null, "kinetic_energy_and_motion": "O 73%, P 27%; bends P₂O₇ groups"}, {"frequency_cm-1": 617, "symmetry": "B2", "area_percent_of_strongest": null, "kinetic_energy_and_motion": "O 78%, P 21%; bends P₂O₇ groups"}, {"frequency_cm-1": 681, "symmetry": "A1", "area_percent_of_strongest": null, "kinetic_energy_and_motion": "P 55%, O 45%; stretches P–O symmetrically"}, {"frequency_cm-1": 694, "symmetry": "B2", "area_percent_of_strongest": null, "kinetic_energy_and_motion": "P 56%, O 44%; stretches P–O symmetrically"}, {"frequency_cm-1": 898, "symmetry": "E", "area_percent_of_strongest": null, "kinetic_energy_and_motion": "O 80%, P 20%; stretches P–O"}, {"frequency_cm-1": 1011, "symmetry": "E", "area_percent_of_strongest": null, "kinetic_energy_and_motion": "O 98%; stretches P–O"}, {"frequency_cm-1": 1019, "symmetry": "B2", "area_percent_of_strongest": null, "kinetic_energy_and_motion": "O 81%, P 19%; stretches P–O symmetrically"}, {"frequency_cm-1": 1025, "symmetry": "A1", "area_percent_of_strongest": null, "kinetic_energy_and_motion": "O 83%, P 17%; stretches P–O symmetrically"}, {"frequency_cm-1": 1027, "symmetry": "B1", "area_percent_of_strongest": null, "kinetic_energy_and_motion": "O 58%, P 42%; stretches P–O antisymmetrically"}, {"frequency_cm-1": 1046, "symmetry": "E", "area_percent_of_strongest": null, "kinetic_energy_and_motion": "O 56%, P 44%; stretches P–O antisymmetrically"}, {"frequency_cm-1": 1168, "symmetry": "E", "area_percent_of_strongest": null, "kinetic_energy_and_motion": "O 57%, P 43%; stretches P–O antisymmetrically"}, {"frequency_cm-1": 1185, "symmetry": "A1", "area_percent_of_strongest": null, "kinetic_energy_and_motion": "O 57%, P 43%; stretches P–O antisymmetrically"}, {"frequency_cm-1": 1185, "symmetry": "B2", "area_percent_of_strongest": null, "kinetic_energy_and_motion": "O 56%, P 44%; stretches P–O antisymmetrically"}], "optical_modes_by_where_symmetry_allows_them": {"Raman": "10A1 + 7B1", "Raman and infrared": "10B2 + 18E", "neither Raman nor infrared": "6A2"}, "mean_electronic_permittivity_in_PBEsol": null}, "structure": {"cell": {"a": 8.118, "c": 5.511}, "sites": [["K", "4e", 0.1656, 0.6656, 0.4897], ["Fe", "2a", 0, 0, 0], ["P", "4e", 0.3665, 0.8665, 0.0389], ["O", "2c", 0, 0.5, 0.863], ["O", "4e", 0.3643, 0.8643, 0.7675], ["O", "8f", 0.0763, 0.2068, 0.8385]], "relaxed_in": "r²SCAN+U (U = 2.5 eV on Fe)", "starting_structure": "a measured one from the Crystallography Open Database"}, "ground_state": {"method": "r²SCAN+U", "program": "dft", "energy_above_hull_meV_per_atom": 0, "magnetic_order": "antiferromagnetic"}, "notes_on_the_results": {"notes": ["Those differ slightly, which adds to the error of any difference between the runs, and can by itself fail a check.", "By the unsettled areas, the line of largest area, at 1025 cm⁻¹ and of symmetry A1, has an efficiency of 80.6 × 10⁻⁹ per cm and steradian, and 29% of the area of all the transverse lines. Together, they have 276 × 10⁻⁹ per cm and steradian.", "The line at 1027 cm⁻¹ is 75% as strong as the strongest, so the calculation's error could make them change places.", "In the vibration at 1025 cm⁻¹, with the largest move of an atom taken as 0.1 Å, the first-order changes of length include −0.05 to +0.12 Å for P–O (1.50 to 1.62 Å long, and changing most at 1.53), −0.07 Å for Fe–O (2.00 Å long) and −0.04 to +0.01 Å for K–O (2.75 to 2.94 Å long, and changing most at 2.75).", "For the three strongest lines by the unsettled areas, the sites with at least 15% of the kinetic energy are: O3 (69%) and P (17%) in the A1 line at 1025 cm⁻¹; O3 (58%) and P (42%) in the B1 line at 1027 cm⁻¹; P (55%), O3 (18%) and O1 (15%) in the A1 line at 681 cm⁻¹. An element's sites are numbered in the structure's order.", "With a least direct gap of only 0.35 eV in PBEsol, the Raman strengths are rough, and in our test a gap of 1.2 eV gave ZnO the wrong strongest line. They grow fast as a gap narrows, so any error in the gap shows in them, and a laser of 2.33 eV that is near the real gap, or above it, gives other strengths, by resonance.", "Polar modes are given at their transverse frequencies, with only the Raman area that is scattered within about 15 cm⁻¹ of those. Their longitudinal and oblique waves scatter at other frequencies, up to 1228 cm⁻¹, and are left out of the lines, the total and the shares.", "A separate calculation of its harmonic spectrum, by frozen waves, found no imaginary mode at its own wavevectors.", "The remaining notes are on the crystal's structure and ground state.", "Learned potentials relaxed some other structures of this formula and put them higher, and DFT didn't calculate them, so one may still be lower."]}, "run_times": {"this_property": ["r²SCAN+U finite-difference Γ-point phonons with their ground state (24 atoms, 24 k-points, spin-polarised): 9.6 min on 16 vCPUs (Intel Xeon).", "PBEsol single point (24 atoms, 24 k-points, spin-polarised): 22 s on 4 vCPUs (Intel Xeon).", "PBEsol DFPT Raman tensors and χ⁽²⁾ with their ground state (24 atoms, 36 k-points, 4×4×4 k-mesh for the field's response in a reduced basis, spin-polarised): 25 min on 16 vCPUs (Intel Xeon).", "PBEsol single point (24 atoms, 24 k-points, spin-polarised): 35 s on 4 vCPUs (Intel Xeon).", "PBEsol single point (24 atoms, 175 k-points, spin-polarised): 18 s on 16 vCPUs (AMD EPYC).", "PBEsol DFPT permittivity and Born charges with their ground state (24 atoms, 24 k-points, 96-point k-mesh for the field's response in a reduced basis, spin-polarised): 98 s on 16 vCPUs (AMD EPYC).", "PBEsol single point with band energies, 2 runs (24 atoms, 175 k-points, spin-polarised): 42 s (bands at 70 k-points) and 47 s (bands at 6 k-points) on 16 vCPUs.", "Together these used 10 vCPU-hours."]}}